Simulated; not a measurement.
{"formula": "ScTiGe", "space_group": "P4/nmm", "property": "electric field gradients and quadrupole couplings", "method": {"name": "r²SCAN", "program": "dft", "known_error": "In our tests on 74 crystals, none a known magnet or with a U, 83 quadrupole couplings lay typically 10% from the measured ones, but small ones can be far off, and in four salts with nearly degenerate d orbitals Fe's Mössbauer splittings were mostly 1.6 to 3 times too large."}, "notes": ["The gradients are for atoms at rest. Vzz is the tensor's principal value of largest size. A coupling is the size of eQVzz/h, for the isotope's tabulated quadrupole moment Q (Stone, IAEA, INDC(NDS)-0833, 2021).", "The remaining notes are on the crystal's structure and ground state.", "r²SCAN can give a metal moments that are too large, or that the real one lacks, and can choose the wrong order."], "caution": "Some of these results are doubtful; see the notes after them.", "structure": {"origin_choice": 2, "cell": {"a": 3.904, "c": 7.318}, "sites": [["Sc", "2c", 0.25, 0.25, 0.3454], ["Ti", "2a", 0.75, 0.25, 0], ["Ge", "2c", 0.25, 0.25, 0.7364]], "relaxed_in": "r²SCAN", "starting_structure": "a calculated one from the Open Quantum Materials Database"}, "values": {"sites": {"Sc": {"Vzz_1e21_V_per_m2": -2.12, "asymmetry": 0.19, "Vzz_axis": "along c (towards a neighbouring Ge)", "isotope": "45Sc", "quadrupole_coupling_size_MHz": 11.3, "highest_NQR_line_MHz": 2.41}, "Ti": {"Vzz_1e21_V_per_m2": 0.36, "asymmetry": 0.73, "isotope": "49Ti", "quadrupole_coupling_size_MHz": 2.16, "highest_NQR_line_MHz": 0.437}, "Ge": {"Vzz_1e21_V_per_m2": -0.52, "asymmetry": 0.54, "isotope": "73Ge", "quadrupole_coupling_size_MHz": 2.47, "highest_NQR_line_MHz": 0.401}}}, "ground_state": {"method": "r²SCAN", "program": "dft", "energy_above_hull_meV_per_atom": 0, "magnetic_order": "antiferromagnetic", "kind_of_order_is_decided_in_this_method": false}, "notes_on_the_results": {"notes": ["At Ti and Ge, a coarser mesh of k-points may change the gradient by up to a quarter, or by 0.04 × 10²¹ V/m² where it is small.", "The gradients are those of the magnetic state, whose order, uneven filling of the orbitals or slight distortion can give a site a gradient or an asymmetry that the structure's symmetry forbids. Where it makes a site's atoms differ, the largest is given. Vzz runs from −2.12 to −1.98 at Sc and from −0.52 to +0.51 at Ge. An NQR line leaves out the hyperfine field of that order, which would split it.", "The remaining notes are on the crystal's structure and ground state.", "The magnetic order is undecided, since the lowest states are too close to rank with confidence.", "In its magnetic order, a distortion shifts atoms by up to 0.02 Å, which is averaged out in the structure that is given."]}, "run_times": {"this_property": ["r²SCAN single point with electric field gradients, 2 runs (24 atoms, spin-polarised): 1.7 min (210 k-points) and 3.2 min (384 k-points) on 16 vCPUs (AMD EPYC)."]}}